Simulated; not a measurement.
{"formula": "Ti4SnBi", "space_group": "C2/m", "property": "plasma frequency and Fermi velocity", "method": {"name": "r²SCAN", "program": "The DFT code and BoltzTraP2 26.3.1", "known_error": "In our tests on 28 metals, its plasma frequencies missed the measured ones by 13% in the median and were mostly too high, most of all in the magnets Fe and FeSn, at 1.7 and 2.6 times the measured."}, "notes": ["BoltzTraP2 interpolated the bands from 3818 irreducible k-points. The sums over the Fermi surface are at 300 K, without spin–orbit coupling. The plasma frequency is Drude's, unscreened. All electrons are taken to have one mean free path λ, which isn't calculated. Correlations that make electrons heavier are left out.", "These are the figures of the magnetic order that is given, and can change much with that order."], "caution": "The crystal's structure or ground state is in some doubt; see the notes after the results.", "structure": {"cell": {"a": 9.667, "b": 3.549, "c": 7.065, "beta": 111.44}, "sites": [["Ti", "4i", 0.3309, 0, 0.1613], ["Ti", "4i", 0.3318, 0, 0.6701], ["Sn", "2a", 0, 0, 0], ["Bi", "2c", 0, 0, 0.5]], "relaxed_in": "r²SCAN", "starting_structure": "a calculated one from the Alexandria database"}, "values": {"plasma_frequency_eV": 2.48, "rms_fermi_velocity_1e5_m_per_s": 2.7, "resistivity_times_mean_free_path_1e-16_ohm_m2": 24.6, "lowest_plasma_frequency_eV": 2.26, "highest_plasma_frequency_eV": 2.8, "resistivity_times_mean_free_path_along_best_axis_1e-16_ohm_m2": 20.0, "resistivity_times_mean_free_path_along_worst_axis_1e-16_ohm_m2": 29.2, "spin_polarisation_of_current_percent": 13}, "ground_state": {"method": "r²SCAN", "program": "dft", "energy_above_hull_meV_per_atom": 55, "magnetic_order": "ferromagnetic"}, "notes_on_the_results": {"notes": ["The plasma frequency is 2.80 eV normal to the bc plane, 2.34 along b and 2.26 along c, with a root mean square of 2.48.", "The resistivity times λ is 20.0 × 10⁻¹⁶ Ω m² normal to the bc plane, 26.6 along b and 29.2 along c, with a harmonic mean of 24.6.", "The mean plasma frequency is 1.86 eV for the majority spin and 1.63 eV for the minority spin, which add in squares. In these sums the two spins have 0.49 and 0.12 states per eV and atom, with root-mean-square velocities of 2.25 and 4.07 × 10⁵ m/s. With one relaxation time, the current's spin polarisation is 13%, in favour of the majority spin.", "The remaining notes are on the crystal's structure and ground state.", "DFT often gives a metal weak moments that the real one lacks, so this one's may not be real."]}, "run_times": {"this_property": ["r²SCAN single point with band energies, 10 runs (6 atoms, 864 k-points, spin-polarised): from 18 s (bands at 205 k-points) to 36 s (bands at 1,272 k-points) on 16 vCPUs (AMD EPYC), summing to 4.5 min.", "BoltzTraP2, band interpolation and Boltzmann transport, 3 runs (6 atoms, 11 bands): from 4 s (205 irreducible k-points) to 10 s (1,411 irreducible k-points) on 4 vCPUs (AMD EPYC), summing to 18 s.", "BoltzTraP2, band interpolation and Boltzmann transport (6 atoms, 11 bands, 3,818 irreducible k-points): 73 s on 32 vCPUs (AMD EPYC).", "Together these used 1.9 vCPU-hours."]}}